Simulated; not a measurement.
{"formula": "Pd3SnO6", "space_group": "Cmmm", "property": "Mössbauer parameters", "of": {"nucleus": "119Sn"}, "method": {"name": "r²SCAN", "program": "dft", "known_error": "In our tests its isomer shifts missed 27 measured ones by 0.12 mm/s on average, and its splittings were typically a quarter off, and too large for tin(II)."}, "notes": ["The parameters are for atoms at rest. Velocities are for the γ ray of 23.87 keV. The splitting has the sign of eQVzz, for the excited level's tabulated quadrupole moment Q of −132 mb (Stone, IAEA, INDC(NDS)-0833, 2021).", "The hyperfine field rests on the calculated magnetic order, leaves out its orbital and dipolar parts, and isn't given as a value. At Sb in Pd₂MnSb it was 15% too large (Phys. Rev. C 13, OSTI 7362589).", "The isomer shift is against CaSnO₃ or SnO₂, from the density at the nucleus by a straight line that is fitted to the measured shifts of 27 sites. How well it ranks similar crystals hasn't been tested.", "Spin–orbit coupling is left out, which can move the gradients at and beside Sn. In our tests it moved some heavy elements' by next to nothing, and Bi's in Bi₂Se₃ by over half.", "The gradients are those of the magnetic state, whose order, uneven filling of the orbitals or slight distortion can give a site a gradient or an asymmetry that the structure's symmetry forbids.", "The remaining notes are on the crystal's structure and ground state.", "Without a U, r²SCAN can turn an insulating oxide or halide with moments into a metal.", "r²SCAN can give a metal moments that are too large, or that the real one lacks, and can choose the wrong order."], "values": {"sites": {"Sn": {"isomer_shift_mm_per_s": 0.61, "quadrupole_splitting_mm_per_s": -0.65, "Vzz_1e21_V_per_m2": 7.34, "asymmetry": 0.65, "Vzz_axis": "along a", "contact_hyperfine_field_T": null}}}, "structure": {"cell": {"a": 6.995, "b": 10.01, "c": 3.34}, "sites": [["Pd", "2a", 0, 0, 0], ["Pd", "4f", 0.25, 0.25, 0.5], ["Sn", "2b", 0.5, 0, 0], ["O", "4j", 0, 0.3648, 0.5], ["O", "8p", 0.2162, 0.1258, 0]], "relaxed_in": "r²SCAN", "starting_structure": "a calculated one from the Alexandria database"}, "ground_state": {"method": "r²SCAN", "program": "dft", "energy_above_hull_meV_per_atom": 114, "magnetic_order": "antiferromagnetic"}, "notes_on_the_results": {"notes": ["At Sn the calculation gives a contact hyperfine field of zero.", "By Löwdin's projections, Sn's valence shell holds 0.97 s and 1.47 p electrons, of which the p orbital along the axis of Vzz holds 0.50 electrons, and the two across it 0.48 each on average. These counts move charge from anions to cations, so they compare only between sites with like neighbours, and to about 0.03 electron. In our tests an imbalance of under 0.2 electron followed the gradient poorly. In a few test crystals an s electron was worth about +3.6 mm/s of shift, and a p electron −0.4."]}, "run_times": {"this_property": ["r²SCAN single point with electric field gradients, 2 runs (20 atoms, spin-polarised): 40 s (384 k-points) and 83 s (840 k-points) on 16 vCPUs (AMD EPYC).", "r²SCAN single point (20 atoms, 384 k-points, spin-polarised): 55 s on 16 vCPUs (AMD EPYC).", "Together these used 47 vCPU-minutes."]}}